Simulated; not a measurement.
{"formula": "Ag2TeS3", "space_group": "C2/c", "property": "optical response and colour of a metal", "method": {"name": "r²SCAN", "program": "dft", "known_error": "In our tests on 21 metals, its reflectance near 633 nm missed the measured one by 4 percentage points in the median, but by 19 to 28 in copper, TiN and AuAl₂, and in an earlier test by 38 in VN."}, "notes": ["The spectrum is that of independent particles, without local fields or spin–orbit coupling. The free electrons' damping isn't calculated, but taken as 0.1 eV. The transitions between bands are smeared by 0.1 eV, and their lifetimes, which would smooth peaks and dips, are left out.", "A reflectance is a flat surface's at normal incidence, and the colour is that of its mirror reflection in daylight. They and ε are means over polarisations. The film is free-standing and has that mean ε, and the sunlight is AM1.5G. The sphere is far smaller than the wavelength, and a value for a range is a mean over photon energy.", "r²SCAN puts the filled d bands of Ag too high, so any transitions from them begin too low, in a true metal by some tenths of an eV.", "The remaining notes are on the crystal's structure and ground state.", "r²SCAN puts Cu's and Ag's filled d levels too high, so such a compound's gap is typically 0.6 to 1.1 eV too narrow, and can close."], "caution": "The crystal's structure or ground state is in some doubt; see the notes after the results.", "structure": {"cell": {"a": 12.285, "b": 5.506, "c": 7.682, "beta": 108.22}, "sites": [["Ag", "8f", 0.1673, 0.0003, 0.0836], ["Te", "4e", 0, 0.4984, 0.25], ["S", "4e", 0, 0.0595, 0.25], ["S", "8f", 0.1635, 0.4997, 0.5819]], "relaxed_in": "r²SCAN", "starting_structure": "a calculated one from the Alexandria database"}, "values": {"unscreened_plasma_energy_of_free_electrons_eV": null, "polarisation_of_plasmon_and_onset": "none, as they are those of the mean ε", "lowest_plasmon_eV": null, "interband_onset_eV": null, "reflectance_percent": {"450 nm": 55, "550 nm": 53, "633 nm": 52, "650 nm": 52}, "permittivity_at_633_nm": {"ε1": 15, "ε2": 24}, "interband_ε2": {"0.5 eV": 9.7, "0.75 eV": 9.3, "1 eV": 11, "1.25 eV": 11, "1.5 eV": 17, "2 eV": 24, "3 eV": 14, "5 eV": 7.2}, "colour_CIELAB": {"L*": 78, "a*": -1, "b*": -2, "C*": 3}, "sunlight_absorbed_by_an_opaque_piece_percent": 50, "daylight_through_a_10_nm_film_percent": 16, "width_of_hyperbolic_range_eV": 0.0, "absorption_of_a_small_sphere_in_water_um2_per_um3": {"400 to 700 nm": 10, "700 to 1350 nm": 2.4}, "mean_interband_ε2_from_800_to_2500_nm": 11}, "ground_state": {"method": "r²SCAN", "program": "dft", "energy_above_hull_meV_per_atom": 60, "magnetic_order": "none"}, "notes_on_the_results": {"notes": ["In this method it is a semimetal, whose few free carriers depend on how the Fermi level is smeared. Their plasma energy comes out about 0.3 eV (0.3 along b, 0.2 perpendicular to the ab plane and 0.2 along a), which is too rough to count as a value, and the plasmon gets none either.", "Up to 8 eV, the mean ε₂ of the transitions between bands has a local peak of 28 at 2.4 eV. It is already over 1 at 0.3 eV, the lowest energy that is looked at, so no onset is given.", "At 633 nm, by axis, ε is 7.4 + 34i along c, 9.4 + 14i along b and 28 + 26i perpendicular to the bc plane. Depending on the polarisation, the reflectance runs from 42 to 59%, a contrast of 17 points.", "Between 0.5 and 5 eV, a small sphere of it in water absorbs with its most prominent peak at 4.48 eV, where its cross-section for each volume is 68 μm² per μm³ and ε is −2.0 + 3.9i for the polarisation that absorbs most. The sphere's plasmon needs ε₁ near −3.5 and a small ε₂.", "From 2.42 eV to 5.64 eV, ε₁ is negative for one polarisation and positive for another, and that is the widest of several such stretches. But to count as hyperbolic it has to be larger in size than ε₂ in both, and no such range is 0.05 eV wide. Within that stretch it comes nearest at 3.14 eV, where ε is −7.9 + 11i along c and 5.7 + 7.5i along b.", "The remaining notes are on the crystal's structure and ground state.", "The crystal lies 60 meV per atom above another structure of this formula, a measured one (COD 1509712) in space group Cc."]}, "run_times": {"this_property": ["r²SCAN single point with independent-particle optics (12 atoms, 135 k-points, 143 bands, k·p interpolation between the k-points): 60 s on 4 vCPUs (AMD EPYC)."]}}